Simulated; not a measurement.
{"formula": "CdReO4Br", "space_group": "C2/m", "property": "relaxed structure and formation energy", "method": {"name": "r²SCAN", "program": "our DFT code", "known_error": "On oxides and halides in our tests, it missed measured formation enthalpies by 0.07 eV per atom and volumes by 1% on average. Its competing phases and elements may have used any of our builds. Put on one zero, their energies agreed within 0.13 meV per atom in nine of ten, but about one magnetic run in fifty ended in another state."}, "notes": ["A learned potential took the relaxation's first steps, and DFT finished it. No distortion of lower symmetry was looked for, except any that an order of spins or orbitals brings, so the crystal may be unstable against one.", "The values with spin–orbit coupling rest on a further run, with no atom moved. All the others leave it out. In our tests on six compounds, our DFT code and VASP differed by 0.01 eV per atom on average in the coupling's effect on the formation energy.", "The hull is built from a list of measured and predicted phases of these elements, in the same method. Most of those were relaxed by a learned potential and then loosely by DFT, which in a few left the potential's cell as it was.", "In our tests the cohesive energies of 22 transition metals missed by 0.4 eV per atom on average, and a compound carries its elements' errors in proportion.", "A label such as O1 counts that element's sites, in the structure's order.", "Our list of phases has no other structure of this formula, so none was compared.", "The gap in r²SCAN is typically 20 to 30% too narrow, by our tests."], "structure": {"cell": {"a": 9.424, "b": 7.355, "c": 9.761, "beta": 117.16}, "sites": [["Cd", "4i", 0.0402, 0, 0.2021], ["Re", "4i", 0.2942, 0, 0.6553], ["O", "4i", 0.122, 0, 0.6768], ["O", "4i", 0.2431, 0, 0.4611], ["O", "8j", 0.0933, 0.3093, 0.2601], ["Br", "4i", 0.2258, 0, 0.0638]], "relaxed_in": "r²SCAN", "before_relaxation": {"source": "a calculated one from the Alexandria database", "space_group": "C2/m", "cell": {"a": 9.743, "b": 7.525, "c": 9.961, "beta": 118.04}, "sites": [["Cd", "4i", 0.0389, 0, 0.2009], ["Re", "4i", 0.2934, 0, 0.6586], ["O", "4i", 0.1283, 0, 0.6861], ["O", "4i", 0.2344, 0, 0.4627], ["O", "8j", 0.0934, 0.3109, 0.2586], ["Br", "4i", 0.2209, 0, 0.0668]]}}, "values": {"formation_energy_eV_per_atom": -1.563, "energy_above_hull_meV_per_atom": 10, "cohesive_energy_eV_per_atom": 4.61, "band_gap_eV": 2.86, "gap_is_direct": false, "least_direct_gap_eV": 2.89, "density_g_per_cm3": 4.88, "volume_Å3_per_atom": 21.5, "magnetic_order": "none", "formation_energy_with_spin_orbit_eV_per_atom": -1.552, "band_gap_with_spin_orbit_eV": 2.8, "least_direct_gap_with_spin_orbit_eV": 2.83, "dimensions_of_bonding": 3, "is_polar": false, "nearest_neighbours_Å": {"Re–O": 1.72, "Cd–O": 2.32, "Cd–Br": 2.65}, "neighbours": {"Cd": "4 O (1 at 2.32, 2 at 2.34 and 1 at 2.37 Å) and 2 Br at 2.65 and 2.66 Å [CdO₄Br₂ octahedron, angles 76 to 104°]", "Re": "4 O (2 at 1.72 and 2 at 1.73 Å) [ReO₄ tetrahedron]", "O1": "1 Re at 1.73 Å and 1 Cd at 2.32 Å (Re–O–Cd 159°)", "O2": "1 Re at 1.73 Å and 1 Cd at 2.37 Å (Re–O–Cd 149°)", "O3": "1 Re at 1.72 Å and 1 Cd at 2.34 Å (Re–O–Cd 157°)", "Br": "2 Cd at 2.65 and 2.66 Å (87° apart)"}, "shortest_distances_of_other_pairs_Å": {"Cd–Cd": 3.66, "Cd–Re": 3.95}, "lowest_mixture_of_other_formulas": [{"formula": "CdRe2O8", "space_group": "P-3m1", "share_of_atoms": 0.786, "formation_energy_eV_per_atom": -1.712, "structure_is_by_analogy": true}, {"formula": "CdBr2", "space_group": "P6_3mc", "share_of_atoms": 0.214, "formation_energy_eV_per_atom": -1.066, "structure_is_from": "the Materials Project"}], "energy_above_that_mixture_meV_per_atom": 10}, "notes_on_the_results": {"notes": ["Through its 4 O and 2 Br, Cd shares an edge with 1 Cd, and corners with 4 Re. Through its 4 O, Re shares corners with 4 Cd.", "The formation energy is relative to hcp Cd, hcp Re, O₂ molecules and solid Br₂.", "No moments survive from a start with parallel spins.", "The band gap is indirect, from the zone-boundary point k = (1, 0, −0.5) to a point near k = (0.57, 0, −0.55). The least direct gap lies at a point near k = (0.85, 0, −0.61). Here k is in the reciprocal axes of the conventional cell."]}, "run_times": {"relaxation_and_ground_state": ["The learned potential PET-MAD, first guess at the structure, which DFT may not use (14 atoms): 9 s on 4 vCPUs (AMD EPYC).", "Our DFT code, r²SCAN single point, 2 runs (14 atoms): 6 s (30 k-points) and 12 s (40 k-points, spin-polarised) on 4 vCPUs.", "Our DFT code, r²SCAN single point (14 atoms, 144 k-points): 11 s on 16 vCPUs (Intel Xeon).", "Our DFT code, r²SCAN relaxation (14 atoms, 40 k-points, 7 steps): 23 s on 16 vCPUs (Intel Xeon).", "Our DFT code, r²SCAN single point with band energies (14 atoms, 36 k-points, bands at 77 k-points): 11 s on 16 vCPUs (Intel Xeon).", "Our DFT code, r²SCAN single point with band energies, 2 runs (14 atoms, 36 k-points): 12 s (bands at 30 k-points) and 13 s (bands at 33 k-points) on 4 vCPUs (AMD EPYC).", "Our DFT code, r²SCAN+SOC single point with band energies (14 atoms, 30 k-points, bands at 14 k-points): 12 s on 16 vCPUs (Intel Xeon).", "Together these used 19 vCPU-minutes."]}}